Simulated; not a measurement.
{"fragment": "NH2NH", "formula": "H3N2", "covered_by": "Cl*, 6 in the cell, or 5.6 a nm²", "face": "Rh(211)", "about": "Part of a network of reactions for the thermal atomic layer deposition of Rh on itself. The slab was cut from the crystal at rev-vdW-DF2's lattice (a = 3.811 Å), and is 8.4 Å thick, with its lowest 50% of atoms held. It has (111) terraces three atoms wide, between (100) steps. In rev-vdW-DF2's tests of this slab with Cl, CO and an adatom, a finer k-mesh than the energies' moved an energy of adsorption by up to 0.02 eV (1.3%), a wider cell (where the site was the same) by 0.006 eV (0.4%), and more held layers by 0.03 eV (1.7%), where the percentages are of those energies' mean size. The clean slab has no moment in rev-vdW-DF2, but r²SCAN+rVV10 has a magnetic state that is 2 meV an atom lower, which isn't used.", "method": "Plane-wave PAW DFT in our DFT code. rev-vdW-DF2 made the structures and vibrations, from starts that learned potentials proposed, and r²SCAN+rVV10, optB88-vdW and RPBE are single points on those structures. optB88-vdW is close kin to rev-vdW-DF2, so their agreement shows little. RPBE has no dispersion, so it binds large fragments too weakly, to the slab and to each other. A star marks what is adsorbed. Energies are electronic, with no zero-point energy unless they say so. PET-MAD ran with D3 dispersion. The slab is Rh72, with its lowest 36 atoms held, in a cell of 1.07 nm² by 25 Å, with a dipole correction. Its k-mesh is 2×2 shifted for structures and 3×3 for energies, which are extrapolated from a Gaussian smearing of 0.2 eV. Each energy had a search for lower electronic states. rev-vdW-DF2's also tested for a magnet, and the other methods have spin only where it found one. In a bond or a structure the slab's atoms are marked (s) and the layer's (l), and z is from the slab's highest atom under the layer alone. Atoms count as bonded within 1.22 times the sum of their covalent radii plus 0.1 Å, and hollows of different stacking aren't told apart. Wavenumbers are with the slab held still, so by the reduced mass the stretch of a bond to one of its atoms is too low, by up to about half where that atom is much the lighter. The layer is held still too, so the stretch of a heavy atom's bond to one of its light atoms can be several times too low. The layer's copies are spectators, and whatever the equation names is added to them. Every structure has that same count, which stay whole on the slab but are arranged anew, and its energy is taken against the layer alone, as its own search arranged it, which needn't be the lowest way. What is added can squeeze the spectators into the rest of a small cell, which can cost more than on a wide face at this coverage. Only a metal atom that is added, bare or in a complex, may bond to spectators, and not if one of its ligands is their like. Any other bond to one counts as another species, and so as another step. Whether such a layer would form, or last at a process's temperature, isn't tested here.", "the_layer_alone_in_rev-vdW-DF2": {"copies_by_their_bonds": {"Cl to 3 Rh": 3, "Cl to 2 Rh": 3}}, "known_errors": ["Against 9 binding energies of H, O and small molecules on Ru, Rh and Ir, derived from measurements, the mean absolute error was 0.33 eV (29% of the mean size) in rev-vdW-DF2, 0.49 (43%) in r²SCAN+rVV10, 0.33 (29%) in optB88-vdW and 0.29 (25%) in RPBE. In rev-vdW-DF2, all of them were too strong. RPBE's error is mostly that of NH₃ and two alkanes, which it binds too weakly or not at all. In rev-vdW-DF2, 7 differences between them of over 0.2 eV (0.61 on average) were 25% off, and 100% had the right sign. So rev-vdW-DF2 missed our pass mark (0.2 eV and 25%, with differences under 50% off and 85% right in sign). Trends between faces are barely tested. No measured case had a halogen, a precursor or a large ligand, or was on Mo or a compound.", "That check is of clean faces. Among spectators only two values were checked, water's binding among O on Ru and CO's barrier to burning among O on Rh (with 0.44 of a layer, against the measured 0.5), and the mean absolute error was 0.18 eV (20% of the mean size) in rev-vdW-DF2, 0.33 (37%) in r²SCAN+rVV10, 0.18 (21%) in optB88-vdW and 0.27 (30%) in RPBE. These are too few for a pass.", "A lower arrangement may exist. A fragment that is no step's reactant has seldom had such a start.", "Of 161 random states and tops on covered faces, a search twice as long from another seed found one lower by over 0.1 eV for 29 (18%), by 1.12 eV at most, and only a higher one for 25. It found one for 1 of the 2 that had none.", "In 14 random cases with no spin in the narrower cells, VASP's r²SCAN+rVV10 gave the saddles' heights over their two ends within 0.008 eV of this program's on average (1.0% of their mean size), and 0.04 eV at worst."], "search": "The learned potential PET-MAD relaxed 68 starts, and then 32 changes to the lowest. One more had DFT's state on the clean face, held while the spectators settled. Another learned potential relaxed the lowest again. DFT relaxed 4 of the proposed structures.", "reaction": "2 NH3(g) → NH2NH* + 1.5 H2(g)", "its_energy_eV": {"covered": {"rev-vdW-DF2": 0.65, "r²SCAN+rVV10": 0.64, "optB88-vdW": 0.6, "RPBE": 1.75, "range": "1.15 eV, 126% of their mean size (0.05 eV without RPBE)", "signs": "agree"}, "clean": {"rev-vdW-DF2": 0.3, "r²SCAN+rVV10": 0.29, "optB88-vdW": 0.32, "RPBE": 1.3}}, "rise_from_the_clean_face_eV": {"rev-vdW-DF2": 0.34, "r²SCAN+rVV10": 0.34, "optB88-vdW": 0.29, "RPBE": 0.45, "range": "0.16 eV, 45% of their mean size (0.05 eV without RPBE)", "signs": "agree"}, "in_rev-vdW-DF2": {"bonded": "N to 2 Rh; N to 1 Rh", "bonded_on_the_clean_face": "N to 2 Rh; N to 1 Rh", "bonds_to_the_slab_Å": {"N1–Rh(s)": [2.03, 2.05], "N3–Rh(s)": [2.12]}, "own_bonds_Å": {"N1–H2": 1.03, "N1–N3": 1.44, "N3–H4": 1.05, "N3–H5": 1.03}, "bader_charge_e": -0.04, "bader_charges_e": {"N1": -0.6, "H2": 0.39, "N3": -0.67, "H4": 0.44, "H5": 0.4}, "work_function_eV": {"the_layer_alone": 5.68, "with_it": 5.21}, "wavenumbers_cm-1": "227 260 371 402 519 699 732 917 1066 1210 1287 1527 3013 3290 3322", "to_the_nearest_spectators_Å": ["H4–Cl(l) 2.14", "N1–Cl(l) 3.23", "H5–Cl(l) 3.25"], "structure_Å": "N1 0.00 0.00 1.42; H2 0.21 0.26 2.39; N3 -0.90 -1.12 1.34; H4 -1.84 -0.88 1.71; H5 -0.50 -1.96 1.79; Rh(s) -0.59 1.42 0.06; Rh(s) 1.48 -0.24 0.04; Rh(s) -0.98 -1.19 -0.77; Cl(l) -3.70 0.16 1.48; Cl(l) 3.20 -0.38 1.67; Cl(l) 2.14 -3.78 1.23"}, "run_times": ["a search for a fragment's layers with the learned potential PET-MAD (90 atoms): 3,252 s on 16 vCPUs (AMD EPYC).", "anneals by molecular dynamics, and relaxations with a learned potential, and not DFT (78 atoms): 102 s on one shared H100.", "relaxations with a learned potential, and not DFT, 2 runs (78 to 83 atoms): 1 s each on one shared H100.", "rev-vdW-DF2 relaxation of a slab in our DFT code, 8 runs (78 to 83 atoms): 76 to 139 s each on 16 vCPUs (AMD EPYC, Intel Xeon).", "rev-vdW-DF2 single point on a slab in our DFT code, with a search for lower electronic states, 3 runs (78 to 83 atoms): 26 to 492 s each on 16 vCPUs (AMD EPYC).", "a search for a fragment's poses with the learned potential PET-MAD (77 atoms): 141 s on 16 vCPUs (AMD EPYC).", "a search for a fragment's poses among spectators with the learned potential PET-MAD (83 atoms): 366 s on 16 vCPUs (Intel Xeon).", "a search for spectators' places around a held fragment with the learned potential PET-MAD (83 atoms): 177 s on 16 vCPUs (Intel Xeon).", "r²SCAN+rVV10 single point on a slab in our DFT code, with a search for lower electronic states, 2 runs (78 to 83 atoms): 192 to 249 s each on 16 vCPUs (AMD EPYC).", "optB88-vdW single point on a slab in our DFT code, with a search for lower electronic states, 2 runs (78 to 83 atoms): 57 to 74 s each on 16 vCPUs (AMD EPYC).", "RPBE single point on a slab in our DFT code, with a search for lower electronic states, 2 runs (78 to 83 atoms): 60 to 143 s each on 16 vCPUs (AMD EPYC, Intel Xeon).", "rev-vdW-DF2 force constants of an adsorbate by finite differences in our DFT code (83 atoms): 464 s on 16 vCPUs (AMD EPYC)."]}